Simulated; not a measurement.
{"formula": "Sr2ZnBiN", "space_group": "P2_1/m", "property": "lattice thermal conductivity", "of": {"temperature_K": 600}, "method": {"name": "the phonons' Boltzmann equation with three-phonon, four-phonon and isotope scattering, and wave-like tunnelling between branches, on forces from r²SCAN+rVV10", "program": "The DFT code, phono3py 4.13 and FourPhonon 1.3, with our own scripts for the force constants", "known_error": "In our test of r²SCAN near 300 K on 7 crystals with such strongly damped phonons, it was typically a factor of 1.4 from the measured value, and mostly too low."}, "notes": ["The crystal is taken as perfectly ordered, and any mixing of its elements on one kind of site, as in a solid solution, would usually lower the conductivity, and greatly if their masses differ widely.", "The conductivity is a mean over directions, for the perfect lattice as it is at 0 K, whether or not that survives to this temperature.", "The force constants were fitted to the forces in 142 randomly displaced supercells, with Born charges found by perturbation theory with r²SCAN.", "The strongest bonds set the cubic forces' share, which says little of a loosely held atom.", "The carriers' medians are weighted by the heat that each mode carries, and that of the free path needn't be the product of the other two. These medians follow whichever modes still carry the heat, so more scattering can raise them.", "Branches are counted from the lowest at each wavevector.", "The phonons' mesh has 945 wavevectors, and a listed mode's share of the heat is that of all its equivalent wavevectors together. The modes nearest Γ also stand for the longer waves that the mesh misses, so their shares, and those of the lowest frequencies, depend on the mesh.", "Tunnelling between branches is in the conductivity, and is left out of the shares of the heat and of the medians.", "An element's sites are numbered in the order in which the structure lists them.", "Wavevectors q are in the reciprocal axes of the conventional cell.", "The vibrations are calculated without spin–orbit coupling, which can shift them with such heavy atoms.", "The remaining notes are on the crystal's structure and ground state.", "Without spin–orbit coupling, the gap in r²SCAN+rVV10 of a compound of Pb, Bi or Po can be far wider than the real one, as it is in PbTe and Bi₂Te₃.", "With spin–orbit coupling a gap in r²SCAN+rVV10 is usually too narrow, so it needn't be nearer the real one than the gap without."], "caution": "Some of these results are doubtful; see the notes after them.", "structure": {"cell": {"a": 7.15, "b": 4.231, "c": 8.881, "beta": 108.7}, "sites": [["Sr", "2e", 0.1925, 0.25, 0.3654], ["Sr", "2e", 0.1936, 0.25, 0.969], ["Zn", "2e", 0.555, 0.25, 0.7622], ["Bi", "2e", 0.686, 0.25, 0.303], ["N", "2e", 0.834, 0.25, 0.8332]], "relaxed_in": "r²SCAN+rVV10", "starting_structure": "a guess, made by putting other elements into another crystal's structure, and relaxing or resizing it with learned potentials"}, "values": {"conductivity_W_per_m_K": 1.1, "conductivity_by_axis_W_per_m_K": {"a": 1.1, "b": 1.4, "c": 0.81}, "principal_conductivities_W_per_m_K": [0.8, 1.1, 1.4], "isotopically_pure_conductivity_W_per_m_K": 1.1, "conductivity_in_100_nm_grains_W_per_m_K": 0.87, "conductivity_by_axis_within_one_100_nm_grain_W_per_m_K": {"a": 0.82, "b": 1.2, "c": 0.59}, "frequency_below_which_heat_is_carried_in_100_nm_grains_cm-1": {"50%": 42, "90%": 103}, "percent_of_heat_by_the_lowest_three_branches_in_100_nm_grains": 67, "lattice_thermal_diffusivity_mm2_per_s": 0.69, "isochoric_heat_capacity_MJ_per_m3_K": 1.59, "heat_carriers": {"median_free_path_nm": 17, "median_speed_km_per_s": 2.0, "median_lifetime_ps": 7.2, "percent_of_heat_capacity_that_carries_half_the_heat": 0.75}, "frequency_below_which_heat_is_carried_cm-1": {"50%": 35, "90%": 88}, "percent_of_heat_by_frequency_cm-1": {"0 to 20": 22, "20 to 40": 36, "40 to 60": 20, "60 to 80": 11, "80 to 100": 4, "100 to 120": 2, "120 to 140": 1, "140 to 160": 1, "over 160": 5}, "percent_of_heat_by_branch": {"1": 25, "2": 23, "3": 26, "4": 4, "5": 4, "6": 3, "7 to 30": 14}, "modes_that_carry_the_most_heat": [{"branch": 2, "at": "q = (0, 1/15, 1/7)", "equivalent_wavevectors": 4, "frequency_cm-1": 17, "speed_km_per_s": 2.1, "lifetime_ps": 59, "percent_of_heat": 3.0}, {"branch": 3, "at": "q = (1/9, 0, −1/7)", "equivalent_wavevectors": 2, "frequency_cm-1": 23, "speed_km_per_s": 3.4, "lifetime_ps": 35, "percent_of_heat": 2.7}, {"branch": 1, "at": "q = (1/9, 0, 0)", "equivalent_wavevectors": 2, "frequency_cm-1": 11, "speed_km_per_s": 2.0, "lifetime_ps": 110, "percent_of_heat": 2.6}, {"branch": 1, "at": "q = (0, 0, 1/7)", "equivalent_wavevectors": 2, "frequency_cm-1": 11, "speed_km_per_s": 1.9, "lifetime_ps": 110, "percent_of_heat": 2.6}, {"branch": 3, "at": "q = (1/9, 1/15, 0)", "equivalent_wavevectors": 4, "frequency_cm-1": 31, "speed_km_per_s": 3.9, "lifetime_ps": 15, "percent_of_heat": 2.4}, {"branch": 3, "at": "q = (0, 0, 1/7)", "equivalent_wavevectors": 2, "frequency_cm-1": 20, "speed_km_per_s": 3.4, "lifetime_ps": 29, "percent_of_heat": 2.2}, {"branch": 3, "at": "q = (0, 1/15, 0)", "equivalent_wavevectors": 2, "frequency_cm-1": 22, "speed_km_per_s": 4.1, "lifetime_ps": 20, "percent_of_heat": 2.2}, {"branch": 3, "at": "q = (1/9, 0, 0)", "equivalent_wavevectors": 2, "frequency_cm-1": 21, "speed_km_per_s": 3.9, "lifetime_ps": 22, "percent_of_heat": 2.1}], "heat_capacity_weighted_anharmonic_linewidth_percent_of_frequency": 6.1, "cubic_forces_at_classical_thermal_displacements_percent_of_harmonic": 28, "four_phonon_percent_of_heat_carrying_phonons_scattering": 12, "tunnelling_percent_of_conductivity": 12}, "ground_state": {"method": "r²SCAN+rVV10", "program": "dft", "energy_above_hull_meV_per_atom": 0, "magnetic_order": "none"}, "notes_on_the_results": {"notes": ["The direction of the lowest principal value lies 5° from c.", "The conductivity would be 50% higher without four-phonon scattering, and unchanged in the relaxation-time approximation. The rise without four-phonon scattering is more than those collisions' share suggests, partly since it rests on modes with little other scattering, which are sampled coarsely.", "Our own correction for the longest sound waves, which phono3py's mesh samples poorly, gives 12% of the conductivity.", "The grains' walls are taken to scatter every phonon. The conductivity in grains includes 0.13 W/(m K) of tunnelling, which was calculated again with the walls' scattering added to the modes' widths. The values by axis within one grain include tunnelling.", "Tunnelling isn't calculated again for the mean values without four-phonon scattering and with one isotope of each element, but is held at 0.13 W/(m K).", "By the fitted force constants, the lowest optical mode at Γ is 50 cm⁻¹, moving the atoms mostly along a, with 40% of its kinetic energy on Bi, 32% on Sr (28% on Sr1) and 26% on Zn; and the lowest mode of the waves that double the cell, at q = (0, 0, 1/2), is 30 cm⁻¹, moving the atoms mostly along a, with 47% of its kinetic energy on Bi, 34% on Sr (20% on Sr2 and 14% on Sr1) and 16% on Zn. Under 40 cm⁻¹ the fit can be off by tens of cm⁻¹, and can hide a weak instability. A mode can be low because its atoms are heavy, so these shares needn't show which atom is held most loosely.", "At 600 K its phonons are strongly damped. Heat then also shifts their frequencies, which is left out, and can change the value by a third or more.", "A separate calculation of its harmonic spectrum, by frozen waves, found no imaginary mode at its own wavevectors."]}, "run_times": {"this_property": ["Drawing of randomly displaced supercells: 1 s on 4 vCPUs (AMD EPYC).", "r²SCAN+rVV10 single point, 146 runs: from 13 s (30 atoms, 3×3×3 k-mesh) to 59 s (30 atoms, 80 k-points) on 16 vCPUs (AMD EPYC), summing to 64 min.", "r²SCAN DFPT permittivity and Born charges with their ground state (10 atoms, 144 k-points, 686-point k-mesh for the density and further k-points of its own for the field's response): 3.5 min on 16 vCPUs (AMD EPYC).", "phono3py and FourPhonon, phonon Boltzmann transport with three-phonon scattering and randomly sampled four-phonon processes, after a fit of force constants to given forces (10 atoms, 945 three-phonon q-points): 5.6 min on 16 vCPUs (AMD EPYC).", "Together these used 20 vCPU-hours."]}}